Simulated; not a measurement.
{"property": "capture of carriers at a defect's level", "host": "silicon", "formula": "Si", "space_group": "Fd-3m", "defect": "N on a site of Si next to Pt on a site of Si", "symbol": "N_Si–Pt_Si", "level": "(+1/0)", "series": ["Capture at the levels of N_Si–Pt_Si in silicon", "Capture at the (+1/0) level of N_Si in silicon, alone and with a neighbouring defect", "Capture at the (+1/0) level of Pt_Si in silicon, alone and with a neighbouring defect"], "method": "Every value is calculated by DFT, and not measured, in our plane-wave PAW DFT code. Each is under its method's name: the screened hybrid HSE06; DD-r²SCAN, which is r²SCAN with a share of 1/ε∞ = 0.089 of unscreened exact exchange; the middle-range hybrid HISS; or plain r²SCAN, whose gap is too narrow. The cell has 216 sites, on r²SCAN's lattice, with a shifted 2×2×2 k-mesh and smooth cutoffs centred on 480 eV (HSE06 and HISS) and 570 eV (DD-r²SCAN and r²SCAN). Each charge's start came from a search of many sites, shapes and spins in r²SCAN and HSE06, on an earlier build. HSE06 relaxed those starts. To find two states that a downhill path joins, one charge's structure is then given the other charge and relaxed. Each method relaxed both states at those spins, and followed each along the line through the minima, with closed shells kept unpolarised. Lower electronic states were searched for at both minima's structures, and not at the other points. The points take a looser SCF tolerance than the default, which moved a test's energy by under 0.2 meV. Where the carrier leaves its orbital on the defect, the difference of the two curves is extended as a straight line. Levels have Kumagai and Oba's correction (Phys. Rev. B 89, 195205), and count from that method's own band edges. Cross-sections follow Alkauskas, Yan and Van de Walle (Phys. Rev. B 90, 075202), on each method's anharmonic curves. All take HSE06's electron–phonon coupling with the bands within 26 meV of the edge, uncorrected for the cell's charge, and a point charge's Sommerfeld factor at HSE06's harmonic mean mass. That analysis is by our own code. There is no spin–orbit coupling, dispersion term, vibrational entropy or narrowing of the gap by vibrations.", "lab_check": {"result": "This kind missed most of the marks that were set before it was compared with measurements. Only its levels passed. The figures are HSE06's, mostly for Si, Ge and GaN, and no gate oxide or silicon nitride was checked.", "levels": "Passed in HSE06 and DD-r²SCAN, and missed in the other two. 55 of 57 were found, and missed by 0.13 eV on average (10% of the gap), and by up to 0.67. DD-r²SCAN's missed by 0.13, HISS's by 0.18 and r²SCAN's by 0.28. Differences within a host missed by 0.14 eV, which is 90% of their mean size, though those over 0.2 eV had the right sign in 93% of pairs. The only three in oxides (Ga₂O₃ and ZnO) were all about 0.4 eV too shallow (34 to 71% of their depth). HSE06's gaps of GaN and AlN are 8% too narrow, and the other hybrids' 5 to 16% too wide. Oxides' gaps may be further off.", "relaxation_energies": "Missed. 20 were too large by 0.17 eV on average (53% of the measured mean), as an offset and not a factor, and the other hybrids' were larger still. In GaN about 0.07 eV of that comes from how the measured ones are defined. Changes within a host were good to 28%, and those over 0.1 eV had the right sign in 96% of pairs. Ten phonon energies were 37% too low, largely as they leave out the ions beyond the cell.", "light": "Missed. All 16 energies were too low, by 0.45 eV on average (17%; DD-r²SCAN's missed by 12% and HISS's by 11%) and by up to 1.3 in ZnO, though changes over 0.2 eV within a host all had the right sign. Ten widths in GaN were within 11% on average, but their order was unreliable.", "cross_sections": "Missed badly. 30 of 44 got a value. The 16 that release under three times their relaxation energy were off by a median factor of 10, and by up to 10⁵. The other 14 were off by a median factor of about 6,000, and by up to 10¹⁰ or more, nearly all too low, as were all 7 at attractive centres.", "barriers": "Missed. The cross-sections' own had a value for only 11, which missed by 0.02 eV on average, or as much as their size. Of the 16 classical barriers on the curves, 8 were under 0.1 eV, and the rest were 0.12 to 2.3 eV. So a high barrier or a small cross-section here doesn't show that the real capture is slow."}, "known_error": "A random sample, of 69 levels of 25 defects, was repeated in HSE06 in a cell about twice as large, at one k-point. In gaps over 2 eV the levels moved by 0.3% of the gap on average, the relaxation energies by 1.5% of their mean and the barriers by 5% of theirs. In narrower gaps those were 1.3%, 7% and 27%, the last mostly in a few cases. Cross-sections typically moved under twofold, but at worst by over 10⁵ (in Ge). By the later, fuller set of those repeats, about one in nine distances between the minima, and one in seven Huang–Rhys factors, moved by 10% or more. Searching 26 crossings in all coordinates changed their barriers by about 20% of their mean, and lowered 5 by over 0.1 eV. In a small cell, VASP's HSE06 repeated 172 sums of the two relaxation energies to 0.3% of their mean in the wider gaps, and to 0.5% in the narrower. In one more it ended in another electronic state, and was 55% higher. A barrier that rests on an extended curve is rough. Searching 61 defects again, with three times the random moves, found a lower state at 7 of their 183 stable charges (4%).", "definitions": "Q is the mass-weighted distance along the straight line from the higher charge's minimum (x = 0) to the lower's (x = 1). A charge's relaxation energy is its energy at the other's structure above its own minimum. Its phonon energy is from the cell's curvature along Q about that minimum, and its Huang–Rhys factor counts the phonons in its relaxation. A barrier on the curves is the least classical energy at which the two states meet, with the carrier at its band's edge. Tunnelling or a crossing off the line can make a real activation energy far lower, and a repulsive centre's field adds to it. Marcus's is (released − λ)²/4λ, for the mean relaxation energy λ, where the two are within twofold. A capture is inverted if it releases more than the final charge's relaxation energy. Light's energies are vertical ones, between the level and that band's edge. They're given where they lie in the gap and both charges keep the carrier on the defect, and don't show that it glows. A width is at half height, for a Gaussian. It takes one vibration along the line for all those in the cell, and so is narrower than they would give wherever soft and stiff ones both take part. A cross-section is for direct capture by many phonons alone, into one final structure, and is the coefficient over √(3kT/m), with the density-of-states mass. It leaves out capture through excited or hydrogen-like states, other vibrations, Auger capture and light, so a real one can be far larger. The carrier is taken to be in its band, though many oxides trap holes by themselves. A host's atom between the sites, with an empty site beside it, has sometimes just swung aside by about 1 Å, with its bonds whole. A small v is a vacancy.", "notes_with_values_in_HSE06_unless_they_name_another_method": ["Some of these results are doubtful; see the notes after them."], "band_gap_eV": {"HSE06": 1.14, "DD-r²SCAN": 1.15, "HISS": 1.42, "r²SCAN": 0.77}, "level_above_valence_band_eV": {"HSE06": 0.54, "DD-r²SCAN": 0.51, "HISS": 0.67, "r²SCAN": 0.35}, "distance_between_the_minima_u½Å": {"HSE06": 1.43, "DD-r²SCAN": 1.45, "HISS": 1.73, "r²SCAN": 1.3}, "longest_move_of_an_atom_Å": {"HSE06": 0.09, "DD-r²SCAN": 0.09, "HISS": 0.1, "r²SCAN": 0.08}, "states": [{"charge": 1, "net_spin_μB": 0, "structure_in_HSE06": "One Pt lies 0.34 Å from a 4-fold site of Si, with 3 Si at 2.36 Å and 1 N at 2.41 Å. One N lies 0.40 Å from a 4-fold site of Si, with 3 Si at 1.90 Å and 1 Pt at 2.41 Å. Those two atoms are 2.41 Å apart.", "relaxation_energy_eV": {"HSE06": 0.12, "DD-r²SCAN": 0.12, "HISS": 0.15, "r²SCAN": 0.1}, "phonon_energy_meV": {"HSE06": 22, "DD-r²SCAN": 22, "HISS": 21, "r²SCAN": 22}, "Huang_Rhys_factor": {"HSE06": 5.4, "DD-r²SCAN": 5.4, "HISS": 7.2, "r²SCAN": 4.4}}, {"charge": 0, "net_spin_μB": 1, "structure_in_HSE06": "One Pt lies 0.32 Å from a 4-fold site of Si, with 3 Si at 2.33 to 2.37 Å and 1 N at 2.48 Å. One N lies 0.44 Å from a 4-fold site of Si, with 3 Si at 1.88 Å and 1 Pt at 2.48 Å. Those two atoms are 2.48 Å apart.", "relaxation_energy_eV": {"HSE06": 0.12, "DD-r²SCAN": 0.12, "HISS": 0.14, "r²SCAN": 0.08}, "phonon_energy_meV": {"HSE06": 22, "DD-r²SCAN": 22, "HISS": 20, "r²SCAN": 22}, "Huang_Rhys_factor": {"HSE06": 5.4, "DD-r²SCAN": 5.4, "HISS": 7.1, "r²SCAN": 3.5}}], "electron_capture": {"reaction": "N_Si–Pt_Si(+1) + e⁻ → N_Si–Pt_Si(0)", "centre": "attractive", "energy_released_eV": {"HSE06": 0.6, "DD-r²SCAN": 0.64, "HISS": 0.75, "r²SCAN": 0.43}, "barrier_rests_on_an_extended_curve_in": "HSE06, DD-r²SCAN and HISS", "barrier_on_the_curves_eV": {"HSE06": 0.51, "DD-r²SCAN": 0.64, "HISS": 0.75, "r²SCAN": "not found, as the level stops moving"}, "Marcus's_barrier_eV": {"HSE06": 0.47, "DD-r²SCAN": 0.58, "HISS": 0.64, "r²SCAN": 0.33}, "emitted_light_eV": {"HSE06": 0.48, "DD-r²SCAN": 0.52, "HISS": 0.61, "r²SCAN": 0.35}, "its_width_at_0_K_eV": {"HSE06": 0.12, "DD-r²SCAN": 0.11, "HISS": 0.12, "r²SCAN": 0.06}, "absorbed_light_that_frees_the_carrier_eV": {"HSE06": 0.72, "DD-r²SCAN": 0.76, "HISS": 0.9, "r²SCAN": 0.53}, "doubts_on_the_cross_section": "In HSE06 the capture releases over three times its relaxation energy, where one vibration gives far too little, and other routes usually take over. An attractive centre often captures much faster through its hydrogen-like states.", "direct_multiphonon_cross_section_at_300_K_cm²": {"HSE06": 1.1e-20, "DD-r²SCAN": 6.3e-22, "HISS": 3e-23}, "its_range_among_the_hybrids_in_decades": 2.6, "in_HSE06": {"coupling_eV_per_u½Å": 0.0039, "coupling_taken_at": "N_Si–Pt_Si(0)", "Sommerfeld_factor_at_300_K": 7.4, "coefficient_at_300_K_cm³_per_s": 2.3e-13, "cross_section_cm²": {"150 K": 1.6e-22, "450 K": 1.8e-19}, "its_activation_energy_near_300_K_eV": 0.18}}, "hole_capture": {"reaction": "N_Si–Pt_Si(0) + h⁺ → N_Si–Pt_Si(+1)", "centre": "neutral", "energy_released_eV": {"HSE06": 0.54, "DD-r²SCAN": 0.51, "HISS": 0.67, "r²SCAN": 0.35}, "barrier_rests_on_an_extended_curve_in": "DD-r²SCAN and r²SCAN", "barrier_on_the_curves_eV": {"HSE06": 0.39, "DD-r²SCAN": 0.35, "HISS": 0.46, "r²SCAN": 0.17}, "Marcus's_barrier_eV": {"HSE06": 0.36, "DD-r²SCAN": 0.33, "HISS": 0.48, "r²SCAN": 0.19}, "emitted_light_eV": {"HSE06": 0.42, "DD-r²SCAN": 0.39, "HISS": 0.52, "r²SCAN": 0.25}, "its_width_at_0_K_eV": {"HSE06": 0.12, "DD-r²SCAN": 0.12, "HISS": 0.13, "r²SCAN": 0.11}, "absorbed_light_that_frees_the_carrier_eV": {"HSE06": 0.66, "DD-r²SCAN": 0.62, "HISS": 0.81, "r²SCAN": 0.42}, "doubts_on_the_cross_section": "In HSE06 the capture releases over three times its relaxation energy, where one vibration gives far too little, and other routes usually take over.", "direct_multiphonon_cross_section_at_300_K_cm²": {"HSE06": 4.5e-19, "DD-r²SCAN": 1.1e-18, "HISS": 4.3e-20, "r²SCAN": 8.6e-17}, "its_range_among_the_hybrids_in_decades": 1.4, "in_HSE06": {"coupling_eV_per_u½Å": 0.02, "coupling_taken_at": "N_Si–Pt_Si(0)", "Sommerfeld_factor_at_300_K": 1.0, "coefficient_at_300_K_cm³_per_s": 7.1e-12, "cross_section_cm²": {"150 K": 1.2e-20, "450 K": 4.6e-18}, "its_activation_energy_near_300_K_eV": 0.15}}, "agreement_between_methods": {"the_level_lies": {"in the gap's lower half": "HSE06, DD-r²SCAN, HISS and r²SCAN"}, "the_lower_barrier_on_the_curves_is": {"the hole's": "HSE06, DD-r²SCAN and HISS"}, "the_electron's_capture_is": {"inverted": "HSE06, DD-r²SCAN, HISS and r²SCAN"}, "the_hole's_capture_is": {"inverted": "HSE06, DD-r²SCAN, HISS and r²SCAN"}, "range_of_λ_among_the_hybrids_as_percent_of_its_mean": 21}, "atoms_in_HSE06": {"orbital_that_takes_the_carrier": "By Löwdin's projections at x = 0.5 and one k-point, which can make like atoms differ, it has 25% on Si6 (mostly p), 17% on Pt1 (mostly d) and 12% on Si4 (mostly p), and 12% on the half of the atoms that is furthest from the defect.", "bonds_and_near_distances_that_change_most_Å_from_+1_to_0": ["Pt1–N1 2.414 → 2.482", "Si7–Si4 2.387 → 2.352", "Si5–Pt1 2.362 → 2.328", "Si6–Si8 2.387 → 2.354", "Si4–Pt1 2.362 → 2.335", "Si9–Si8 2.391 → 2.365"], "columns": "atom | place at x = 0, in Å from the defect's middle | move to x = 1, in Å | moments at x = 0 and 1, in μB", "nearest_atoms": ["Pt1 | -0.70 -0.70 0.70 | -0.01 -0.01 0.02 | 0.00 0.26", "N1 | 0.70 0.70 -0.70 | 0.02 0.01 -0.04 | 0.00 0.01", "Si1 | -0.58 1.69 -1.69 | 0.00 -0.02 0.00 | 0.00 0.01", "Si2 | 1.69 -0.58 -1.69 | -0.01 0.00 -0.01 | 0.00 0.01", "Si3 | 1.69 1.69 0.58 | -0.03 -0.03 0.01 | 0.00 0.02", "Si4 | 0.30 -2.21 2.21 | 0.02 0.08 0.05 | 0.00 0.07", "Si5 | -2.21 0.30 2.21 | 0.06 0.00 0.03 | 0.00 0.04", "Si6 | -2.21 -2.21 -0.30 | 0.00 0.03 -0.07 | 0.00 0.15", "Si7 | 1.76 -0.88 3.55 | 0.04 -0.01 0.05 | 0.00 0.04", "Si8 | -3.55 -0.88 -1.76 | -0.03 -0.03 -0.04 | 0.00 0.04", "Si9 | -4.94 -2.25 -3.15 | -0.03 0.00 -0.03 | 0.00 0.03"]}, "curves_in_HSE06": {"columns": "x | Q in u½Å | the cell's energy in eV above its own minimum, of N_Si–Pt_Si(+1) | of N_Si–Pt_Si(0). Brackets mark a point that the curve leaves out, as one charge's electrons are changing their state there or before it, and a dash one that wasn't obtained.", "points": ["-4.63 | -6.60 | 2.592 | –", "-3.38 | -4.82 | 1.395 | –", "-2.21 | -3.15 | 0.599 | –", "-1.07 | -1.52 | 0.140 | (0.267)", "0.00 | 0.00 | 0.000 | 0.120", "0.25 | 0.36 | 0.008 | 0.068", "0.50 | 0.71 | 0.031 | 0.030", "0.75 | 1.07 | 0.069 | 0.008", "1.00 | 1.43 | 0.122 | 0.000", "2.08 | 2.96 | 0.520 | 0.140", "3.23 | 4.60 | 1.221 | 0.598", "4.42 | 6.30 | (2.146) | 1.391", "5.71 | 8.14 | – | 2.545"]}, "host_crystal": {"primitive_cell_Å": ["0.0000 2.7221 -2.7221", "-2.7221 -2.7221 0.0000", "0.0000 2.7221 2.7221"], "supercell_matrix": [[-3, -6, -3], [-3, 0, 3], [-3, 0, -3]], "nearest_image_Å": 16.3, "means_over_directions_in_HSE06": {"optical_permittivity": 11.22, "static_permittivity": 11.2}, "masses_of_one_band_and_valley_in_HSE06": {"electron": {"density_of_states": 0.32, "harmonic_mean": 0.26}, "hole": {"density_of_states": 0.57, "harmonic_mean": 0.22}}}, "notes_on_the_results": {"notes_with_values_in_HSE06_unless_they_name_another_method": ["N_Si–Pt_Si(0) is never the lowest charge if another defect of the same atoms counts at -1 (a negative U), by at least 0.11 eV: +1 and -1 are equal at 0.43 eV from the valence band's edge.", "In r²SCAN the level stops moving along the line before it reaches the conduction band. An excited state, which an extended curve may follow, or other motions could still take it there, so this doesn't show that electrons are captured slowly."]}, "run_times": ["HSE06 relaxation and search for lower electronic states in our DFT code, 3 runs (216 atoms): 42 to 60 s each on one H100.", "HSE06 in our DFT code: both charges' relaxations, the points of both curves, and the searches for lower electronic states (216 atoms): 578 s on one H100.", "HSE06 relaxation of the perfect supercell, and band edges in the primitive cell, in our DFT code (216 atoms): 28 s on one H200.", "HSE06 electron–phonon couplings with the band edges in our DFT code (216 atoms): 405 s on one H100.", "DD-r²SCAN in our DFT code: both charges' relaxations, the points of both curves, and the searches for lower electronic states (216 atoms): 1,041 s on one H100.", "DD-r²SCAN relaxation of the perfect supercell, and band edges in the primitive cell, in our DFT code (216 atoms): 26 s on one H200.", "HISS in our DFT code: both charges' relaxations, the points of both curves, and the searches for lower electronic states (216 atoms): 864 s on one H100.", "HISS relaxation of the perfect supercell, and band edges in the primitive cell, in our DFT code (216 atoms): 29 s on one H200.", "r²SCAN in our DFT code: both charges' relaxations, the points of both curves, and the searches for lower electronic states (216 atoms): 8,192 s on 32 vCPUs (Intel Xeon 6975P-C).", "r²SCAN relaxation of the perfect supercell, and band edges in the primitive cell, in our DFT code (216 atoms): 57 s on 32 vCPUs (AMD EPYC)."]}